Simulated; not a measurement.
{"formula": "YAg2Sn2", "space_group": "I4/mmm", "property": "orbital make-up of the electronic states", "method": {"name": "r²SCAN, with Löwdin's projections of the states", "program": "our DFT code", "known_error": "In our tests on 61 crystals, our DFT code and VASP agreed within 0.05 eV on a centre and 1 point on a share nine times in ten, but another choice of orbitals often changes a share by 10 to 60% of itself, and typically moves a centre by 0.1 eV, or by 0.3 for an early metal's d and 0.7 for a metal's p."}, "notes": ["Our DFT code projects the states on free atoms' orbitals, made orthogonal by Löwdin's method, and our own script averages over energy, so counts and shares are approximate.", "A shell's centre is the mean energy of the middle 80% of its filled states, over all its element's atoms, and its marks are the means around their 10% and 90% points. Its count includes its share of the bonds, so a formally empty shell has one too.", "Energies are from the Fermi level, and states are counted down to −12 eV, or −17 for Y 4d, Sn 5s and Sn 5p. A shell may have gaps between its marks, so its centre is a mean and needn't be a level. Weight in a distant band can pull a mark far out, and the centre too.", "Densities of states are of both spins, and are converged to about 5%, except beside narrow peaks and in dips. Those at the Fermi level are averaged over about 0.1 eV, so beside a steep edge they take in its tail.", "The rest of the states lies in shells that aren't named, such as most elements' outer s, or in no orbital, as between the atoms. Most metals' empty p shells aren't projected on, so their neighbours' counts and shares take in part of that weight.", "The d shell of Y is wide enough to take in part of the neighbours' states, so its weight in the filled states and at the Fermi level can be too high.", "These states are calculated without spin–orbit coupling, which would split Sn 5p.", "The remaining notes are on the crystal's structure and ground state.", "r²SCAN puts grey tin, the reference for Sn, about 0.1 eV per atom too far below white tin, the metal (against the real difference in Mehl et al., arXiv:2010.07168). So a metal's formation energy can be about 0.1 eV too high for each Sn atom, as our fit to measured intermetallics also finds, with a wide scatter. That changes its energy above the hull only where elemental Sn is a competing phase."], "structure": {"cell": {"a": 4.365, "c": 12.255}, "sites": [["Y", "2a", 0, 0, 0], ["Ag", "4d", 0, 0.5, 0.25], ["Sn", "4e", 0, 0, 0.3882]], "relaxed_in": "r²SCAN", "starting_structure": "a guess, made by putting other elements into a known structure and scaling its cell"}, "values": {"filled_shells": {"Y 4d": {"electrons_per_atom": 2.1, "centre_eV": -2.28, "lower_mark_eV": -7.0, "upper_mark_eV": -0.5}, "Ag 4d": {"electrons_per_atom": 9.8, "centre_eV": -5.47, "lower_mark_eV": -6.3, "upper_mark_eV": -4.4}, "Sn 5s": {"electrons_per_atom": 1.4, "centre_eV": -8.19, "lower_mark_eV": -9.9, "upper_mark_eV": -3.0}, "Sn 5p": {"electrons_per_atom": 3.2, "centre_eV": -3.2, "lower_mark_eV": -6.5, "upper_mark_eV": -1.0}}, "states_at_the_fermi_level_per_eV_per_atom": 0.23, "mean_states_per_eV_per_atom_in_ranges_from_the_fermi_level": {"−1.5 to 0 eV": 0.38, "−0.3 to 0 eV": 0.22, "0 to 0.3 eV": 0.25, "0 to 1.5 eV": 0.37}, "shares_at_the_fermi_level_percent": {"Y 4d": 45, "Sn 5p": 36, "Ag 4d": 6, "Sn 5s": 4, "the rest": 9}, "states_at_the_fermi_level_per_eV_per_atom_of_its_element": {"Y 4d": 0.52, "Ag 4d": 0.035, "Sn 5s": 0.025, "Sn 5p": 0.21}}, "ground_state": {"method": "r²SCAN", "program": "our DFT code", "energy_above_hull_meV_per_atom": 92, "magnetic_order": "none"}, "notes_on_the_results": {"notes": ["Within 1.5 eV of the Fermi level the density of states, per eV and atom and averaged over about 0.1 eV, is highest (0.69) at −1.30 eV. Within 1.5 eV of the Fermi level it is lowest (0.21) at −0.35 eV."]}, "run_times": {"this_property": ["Our DFT code, r²SCAN single point with density of states (5 atoms, 9×9×9 k-mesh, 16×16×16 k-mesh for the density of states): 10 s on 16 vCPUs (AMD EPYC)."]}}